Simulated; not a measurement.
{"material": "amorphous SiO₂/largely crystalline HfO₂ with an oxide layer of 75% Al and 25% Ca", "family": "dipole layers between amorphous silica and largely crystalline hafnia", "design": {"dopant": "Ca", "codopant": "Al", "share": 75}, "added_cations_1e14_per_cm2": {"Al": 5.44, "Ca": 1.81}, "method": "Learned potentials made this structure. NEP89 quenched the two films, and PET-MAD relaxed them, and then, with every mass set to 25 u, melted the middle of the stack at 5000 K, held it at 3200 K for 4.5 ps, cooled it to 1400 K in 9 ps and then to 100 K, and relaxed it. r²SCAN at 500 eV (PAW, Γ point, dipole correction) then relaxed it for up to 12 steps, towards 0.12 eV/Å. Atoms tagged 0 stayed where the potentials put them, and those tagged 2 moved as one body. The undoped stacks' and crystalline oxides' values were calculated beforehand in the DFT code, with the same PAW files. A threshold shift is the vacuum step of a blank, which is the same stack with a layer of HfO₂, less this stack's.", "check_against_measurements": "This method missed its check: for six elements, differences between mean shifts were 0.32 V off, where 0.25 was allowed and predicting no change gives 0.44. That supports a large change's direction, and not its size. The other quantities are unchecked. Measured with Al alone, in other stacks: +40 mV for each 10¹⁴/cm² (Suarez-Segovia et al., IEEE Electron Device Letters), and +0.12 V for 0.56 nm of its oxide (Zheng et al., IEEE Transactions on Electron Devices, 2022). No measured shift was compared for Ca.", "limits": "There is no silicon channel, gate metal or fixed charge, and the layer was put at the interface by hand. The potentials have no explicit long-range electrostatics. PET-MAD's energies favour large dipoles more than r²SCAN's do, so it probably exaggerates differences between layers. The slab's free faces can set its gap. The melt's height is fixed by an assumed volume for each oxide, which the added thickness mostly repeats.", "note": "This is one small glass. Its step scatters from glass to glass by 0.6 to 1.2 V, depending on the layer, so only the mean of many is a prediction. A state's shares are as the DFT code divides it among the atoms, and another division would give other shares.", "zero_of_the_shifts": "The blank only adds HfO₂ to HfO₂, which should shift nothing, yet its vacuum step lies 0.26 ± 0.05 V from that of the stack with no layer, for an unknown cause. So the zero of these shifts is unsure by about that much, and those from the blank were mostly more negative than the measured ones. This layer's mean shift is negative from the blank and positive from the stack with no layer, so the calculation doesn't show which way it moves a threshold.", "threshold_shift_of_all_cells_V": {"mean": -0.211, "standard_error": 0.076, "cells": 126, "mean_from_the_stack_with_no_layer": 0.06}, "r2SCAN": {"vacuum_step_hafnia_less_silica_eV": 0.111, "slab_gap_eV": 3.809, "highest_filled_state_shares": {"Si": 0.0, "O": 0.95, "Hf": 0.05, "Al": 0.0, "Ca": 0.0}, "lowest_empty_state_shares": {"Si": 0.17, "O": 0.66, "Hf": 0.06, "Al": 0.05, "Ca": 0.05}, "threshold_shift_V": -2.203, "largest_force_left_eV_per_angstrom": 0.082, "dopants": {"Al": {"effective_coordination_number": 4.02, "oxygen_bond_angstrom": 1.781, "share_of_its_oxygens_on_Si": 0.5, "share_of_its_oxygens_on_Hf": 0.5}, "Ca": {"effective_coordination_number": 4.91, "oxygen_bond_angstrom": 2.346, "share_of_its_oxygens_on_Si": 0.45, "share_of_its_oxygens_on_Hf": 0.55}}, "Si_O_Si_bridges": 41, "oxygens_on_one_Si": 14, "O_O_bonds": 0}, "structure_from_the_learned_potentials": {"cell_angstrom": [10.5, 10.5, 29.0], "elements": "Si O Si Si Si O O O O Si O O Si O O O O O Si O O Si O O Si Si O Si O Si O O O O Si O O Si O Si O O O Si Si O Si Si Si O Si O O O Si O O O O O O O O Si O O O O O Si O O O Hf Hf Hf Hf Hf Hf O Hf O Hf O O O O O Hf Hf O O O O Hf O O O Hf O O O O O Hf O O O O Hf Hf Hf Hf O O O O O O O O Hf O Hf O O O Hf O O O O Hf O O O O Hf O Hf O O Hf O O O Al Al O O O Al Ca O Al Al Al O Ca O O O O", "tags": "1111011000111011111000110010011000100100011110010011110001100100001101111212212111112121222112222111121212112122121122111121122111221122222212221111111111111111111", "positions_angstrom": [[7.89, 1.625, 11.359], [3.897, 3.153, 12.229], [6.288, 9.526, 11.468], [2.699, 7.955, 9.54], [8.864, 7.868, 6.641], [0.764, 3.789, 12.643], [9.283, 7.903, 10.626], [5.533, 2.681, 6.979], [7.373, 4.471, 6.339], [2.384, 2.802, 9.194], [2.872, 1.759, 15.887], [8.372, 7.736, 13.12], [6.926, 7.947, 13.899], [10.433, 10.126, 8.87], [3.355, 9.384, 9.259], [8.556, 1.34, 9.918], [9.329, 0.6, 14.754], [1.325, 0.726, 13.499], [7.978, 7.578, 9.71], [9.747, 3.645, 5.69], [7.304, 3.575, 8.783], [9.928, 2.061, 6.07], [5.936, 8.593, 12.734], [9.964, 9.73, 12.416], [4.35, 5.27, 9.099], [6.373, 3.944, 7.489], [2.566, 5.777, 11.906], [0.784, 9.171, 7.857], [3.167, 4.187, 8.979], [2.038, 7.217, 12.373], [2.762, 7.833, 13.648], [6.188, 0.344, 5.96], [8.029, 0.079, 7.805], [1.421, 7.861, 8.543], [9.623, 8.166, 12.193], [2.064, 2.247, 7.731], [4.922, 0.519, 8.312], [5.425, 3.74, 11.757], [10.311, 8.581, 6.72], [8.949, 4.845, 6.471], [3.718, 6.763, 9.178], [0.126, 9.051, 14.802], [7.352, 0.184, 11.902], [8.457, 4.641, 9.317], [4.105, 0.233, 9.635], [1.906, 10.106, 7.174], [2.13, 1.106, 6.598], [10.386, 3.219, 11.346], [5.07, 1.144, 6.812], [5.334, 5.141, 7.83], [3.37, 0.237, 16.126], [4.93, 10.387, 11.026], [3.228, 1.568, 9.965], [7.68, 5.982, 9.814], [7.746, 10.481, 6.2], [3.649, 1.097, 6.014], [9.071, 6.394, 5.966], [5.133, 4.749, 10.48], [2.238, 8.142, 11.066], [9.815, 1.931, 7.699], [0.899, 1.515, 5.599], [4.427, 0.476, 17.349], [9.45, 4.824, 8.028], [9.256, 0.728, 8.638], [8.181, 7.773, 8.126], [7.981, 8.925, 5.76], [9.383, 4.231, 10.571], [6.55, 2.576, 11.333], [8.751, 1.072, 5.482], [0.012, 10.421, 13.817], [6.788, 8.572, 10.243], [1.078, 2.895, 10.236], [6.96, 6.299, 17.607], [7.004, 9.131, 23.088], [3.365, 5.487, 16.081], [8.754, 6.547, 21.99], [5.251, 1.295, 21.987], [5.191, 7.583, 18.103], [5.252, 6.544, 21.991], [7.81, 4.263, 15.574], [6.992, 5.218, 19.344], [8.7, 10.46, 17.638], [8.736, 5.657, 16.68], [2.369, 9.525, 16.533], [1.75, 10.426, 23.458], [1.833, 7.114, 16.001], [0.007, 5.138, 21.51], [1.613, 6.391, 19.83], [0.003, 9.134, 23.089], [1.752, 6.545, 21.994], [10.499, 10.388, 21.505], [1.773, 0.799, 19.9], [0.443, 1.568, 17.678], [3.5, 10.383, 21.503], [0.003, 3.881, 23.091], [7.004, 2.408, 21.699], [1.75, 2.732, 23.515], [5.502, 6.537, 19.822], [8.772, 9.506, 15.933], [3.498, 8.69, 18.823], [10.132, 5.691, 14.879], [8.754, 7.982, 23.516], [0.268, 3.159, 15.66], [5.252, 10.424, 23.46], [3.577, 0.225, 19.317], [0.004, 7.664, 21.699], [1.326, 3.74, 19.565], [5.011, 4.273, 15.836], [8.75, 10.424, 23.464], [3.134, 4.368, 19.326], [8.754, 1.296, 21.989], [3.503, 9.131, 23.088], [10.479, 0.308, 19.125], [1.752, 7.985, 23.518], [5.329, 0.973, 19.903], [5.369, 4.015, 18.813], [7.004, 10.381, 21.504], [3.502, 7.657, 21.702], [2.342, 4.659, 14.416], [9.237, 7.599, 16.23], [3.494, 6.068, 18.084], [4.942, 2.657, 17.387], [0.002, 2.416, 21.696], [7.067, 0.363, 19.021], [6.726, 1.827, 17.618], [7.003, 7.658, 21.7], [8.749, 5.174, 23.461], [1.747, 7.596, 18.183], [8.758, 1.108, 19.885], [0.464, 8.962, 18.644], [5.252, 2.732, 23.513], [3.499, 5.131, 21.508], [10.392, 5.103, 19.403], [8.713, 6.217, 19.943], [7.0, 5.132, 21.505], [3.502, 2.408, 21.7], [5.25, 5.173, 23.463], [3.501, 3.88, 23.091], [8.754, 2.732, 23.517], [1.75, 1.297, 21.985], [8.738, 4.28, 18.264], [5.253, 7.983, 23.514], [7.003, 3.88, 23.089], [1.752, 5.175, 23.47], [6.508, 6.56, 14.539], [2.528, 4.035, 17.174], [2.601, 4.272, 12.703], [6.377, 4.826, 14.718], [9.272, 2.221, 12.074], [7.092, 9.087, 15.04], [3.954, 10.06, 14.761], [0.561, 4.299, 14.442], [3.365, 0.777, 12.933], [6.348, 9.118, 18.47], [0.222, 7.31, 15.21], [1.528, 2.584, 16.747], [3.137, 8.413, 15.263], [4.361, 7.402, 16.135], [8.869, 2.292, 16.601], [0.153, 6.075, 17.701], [0.4, 7.24, 12.684], [3.482, 2.364, 18.738], [6.013, 4.373, 13.085]]}, "structure_after_r2SCAN": {"cell_angstrom": [10.5, 10.5, 29.0], "elements": "Si O Si Si Si O O O O Si O O Si O O O O O Si O O Si O O Si Si O Si O Si O O O O Si O O Si O Si O O O Si Si O Si Si Si O Si O O O Si O O O O O O O O Si O O O O O Si O O O Hf Hf Hf Hf Hf Hf O Hf O Hf O O O O O Hf Hf O O O O Hf O O O Hf O O O O O Hf O O O O Hf Hf Hf Hf O O O O O O O O Hf O Hf O O O Hf O O O O Hf O O O O Hf O Hf O O Hf O O O Al Al O O O Al Ca O Al Al Al O Ca O O O O", "tags": "1111011000111011111000110010011000100100011110010011110001100100001101111212212111112121222112222111121212112122121122111121122111221122222212221111111111111111111", "positions_angstrom": [[7.92, 1.626, 11.366], [3.97, 3.201, 12.173], [6.329, 9.524, 11.463], [2.718, 7.971, 9.51], [8.864, 7.868, 6.641], [0.818, 3.821, 12.576], [9.375, 7.873, 10.539], [5.533, 2.681, 6.979], [7.373, 4.471, 6.339], [2.384, 2.802, 9.194], [3.016, 1.799, 15.662], [8.473, 7.821, 13.011], [7.054, 7.986, 13.837], [10.433, 10.126, 8.87], [3.379, 9.39, 9.202], [8.561, 1.333, 9.917], [9.46, 0.648, 14.566], [1.431, 0.79, 13.302], [8.019, 7.571, 9.708], [9.747, 3.645, 5.69], [7.304, 3.575, 8.783], [9.928, 2.061, 6.07], [5.991, 8.552, 12.699], [10.097, 9.759, 12.246], [4.35, 5.27, 9.099], [6.373, 3.944, 7.489], [2.606, 5.781, 11.744], [0.784, 9.171, 7.857], [3.167, 4.187, 8.979], [2.12, 7.213, 12.287], [2.906, 7.771, 13.542], [6.188, 0.344, 5.96], [8.029, 0.079, 7.805], [1.421, 7.861, 8.543], [9.739, 8.194, 12.092], [2.064, 2.247, 7.731], [4.922, 0.519, 8.312], [5.488, 3.782, 11.715], [10.311, 8.581, 6.72], [8.949, 4.845, 6.471], [3.718, 6.763, 9.178], [0.272, 9.099, 14.637], [7.373, 0.192, 11.914], [8.459, 4.641, 9.318], [4.112, 0.227, 9.633], [1.906, 10.106, 7.174], [2.13, 1.106, 6.598], [10.408, 3.227, 11.329], [5.07, 1.144, 6.812], [5.334, 5.141, 7.83], [3.513, 0.277, 15.939], [4.968, 10.374, 10.997], [3.233, 1.562, 9.966], [7.689, 5.984, 9.819], [7.746, 10.481, 6.2], [3.649, 1.097, 6.014], [9.071, 6.394, 5.966], [5.177, 4.765, 10.437], [2.296, 8.202, 11.031], [9.815, 1.931, 7.699], [0.899, 1.515, 5.599], [4.573, 0.511, 17.149], [9.45, 4.824, 8.028], [9.256, 0.728, 8.638], [8.181, 7.773, 8.126], [7.981, 8.925, 5.76], [9.394, 4.23, 10.561], [6.59, 2.587, 11.33], [8.751, 1.072, 5.482], [0.141, 10.46, 13.649], [6.858, 8.593, 10.235], [1.073, 2.888, 10.2], [7.055, 6.329, 17.427], [7.104, 9.161, 22.881], [3.511, 5.545, 15.918], [8.854, 6.577, 21.782], [5.352, 1.325, 21.779], [5.327, 7.626, 17.931], [5.352, 6.574, 21.783], [7.976, 4.263, 15.419], [7.096, 5.24, 19.166], [8.822, 10.516, 17.471], [8.841, 5.727, 16.516], [2.501, 9.583, 16.344], [1.851, 10.456, 23.25], [1.962, 7.166, 15.869], [0.107, 5.168, 21.302], [1.727, 6.405, 19.633], [0.104, 9.163, 22.882], [1.852, 6.575, 21.786], [10.6, 10.417, 21.297], [1.877, 0.82, 19.708], [0.614, 1.538, 17.484], [3.601, 10.412, 21.295], [0.104, 3.911, 22.883], [7.104, 2.438, 21.491], [1.851, 2.762, 23.307], [5.612, 6.565, 19.627], [8.914, 9.583, 15.773], [3.62, 8.727, 18.624], [10.236, 5.765, 14.741], [8.854, 8.012, 23.309], [0.417, 3.226, 15.583], [5.352, 10.453, 23.252], [3.675, 0.261, 19.123], [0.104, 7.694, 21.491], [1.421, 3.764, 19.325], [5.156, 4.308, 15.688], [8.851, 10.454, 23.256], [3.238, 4.402, 19.14], [8.854, 1.326, 21.781], [3.604, 9.161, 22.88], [10.588, 0.321, 18.952], [1.853, 8.015, 23.31], [5.425, 1.024, 19.69], [5.446, 4.041, 18.653], [7.105, 10.411, 21.296], [3.602, 7.687, 21.494], [2.429, 4.734, 14.284], [9.351, 7.681, 16.082], [3.62, 6.115, 17.901], [5.065, 2.69, 17.212], [0.103, 2.445, 21.488], [7.173, 0.404, 18.853], [6.848, 1.879, 17.443], [7.104, 7.688, 21.492], [8.85, 5.203, 23.253], [1.882, 7.634, 18.023], [8.867, 1.171, 19.68], [0.574, 8.982, 18.45], [5.353, 2.761, 23.306], [3.599, 5.16, 21.3], [10.497, 5.138, 19.207], [8.807, 6.251, 19.732], [7.101, 5.162, 21.298], [3.602, 2.438, 21.492], [5.351, 5.203, 23.256], [3.602, 3.91, 22.883], [8.855, 2.762, 23.309], [1.85, 1.327, 21.778], [8.838, 4.316, 18.083], [5.353, 8.012, 23.306], [7.103, 3.909, 22.881], [1.853, 5.204, 23.262], [6.755, 6.58, 14.504], [2.698, 4.077, 16.987], [2.65, 4.308, 12.595], [6.534, 4.854, 14.626], [9.304, 2.228, 12.056], [7.205, 9.161, 14.935], [4.1, 10.082, 14.581], [0.654, 4.362, 14.363], [3.489, 0.901, 12.871], [6.489, 9.144, 18.302], [0.345, 7.37, 15.109], [1.701, 2.61, 16.622], [3.279, 8.448, 15.115], [4.517, 7.439, 15.948], [9.011, 2.359, 16.516], [0.248, 6.117, 17.505], [0.492, 7.252, 12.594], [3.553, 2.374, 18.51], [6.097, 4.476, 12.992]]}, "run_times": ["melt and quench of 2 cells with the learned potential PET-MAD, 64 runs (163 atoms): 1,989 to 5,285 s each on 4 vCPUs (AMD EPYC, Intel Xeon).", "r²SCAN relaxation, 127 runs (163 atoms): 100 to 832 s each on 16 vCPUs (AMD EPYC, Intel Xeon).", "HSE06 single point, 4 runs (163 atoms): 403 to 799 s each on 16 vCPUs (AMD EPYC, Intel Xeon)."]}